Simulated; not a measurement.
{"formula": "CuMnO2", "space_group": "C2/m", "property": "a U for most anions' p and metals' d shells, and the gap", "method": {"name": "ACBN0, starting from the crystal as relaxed in r²SCAN+U (U = 1.7 eV on Mn)", "program": "Octopus 16.4; Quantum ESPRESSO 7.5", "run_in": "PBEsol+U by ACBN0", "as_run": ["Octopus calculated a U, less its J, for each shell below, from its own orbitals and occupations by ACBN0, self-consistently in PBEsol, starting from the ground state's magnetic order, without spin–orbit coupling and with no atom moved."], "by_quantity": ["band gap: PBEsol with ACBN0's U's"], "in_general": "ACBN0 gives most anions' p shells and most metals' filled or filling d shells a U, from their Hartree–Fock energy, self-consistently in PBEsol without spin–orbit coupling. Its orbitals aren't orthogonalised, which can change gaps by 1 eV. A magnet starts from its ground state's order, and its orbitals' states aren't searched. On 67 crystals, four magnetic, our tests missed measured gaps by 0.5 eV on average, and by up to 2.4. Octopus calculates the U's and the bands, and Quantum ESPRESSO checks the gap with the same U's. Our own scripts read the gaps from them.", "caveats": ["These electrons may settle in several states, and Octopus can't search for the lowest, so the gap may be that of a higher one."]}, "notes": ["Octopus calculated a U, less its J, for each shell below, from its own orbitals and occupations by ACBN0, self-consistently in PBEsol, starting from the ground state's magnetic order, without spin–orbit coupling and with no atom moved.", "Hubbard U: Cu 3d 5.65, Mn 3d 1.35 and O 2p 5.68 eV. No other shell gets one. A state counts towards a U by its share on that shell, so the U is smaller, often by half, where the shell's band mixes with another.", "The band edges were sought on the k-mesh, and at the ground state's own edges and nearest valleys.", "These electrons may settle in several states, and Octopus can't search for the lowest, so the gap may be that of a higher one."], "values": {"band_gap_by_ACBN0_in_eV": 0.83, "mean_U_of_the_most_electronegative_anion's_p_shell_by_ACBN0_in_eV": 5.7}, "structure": {"cell": {"a": 5.617, "b": 2.895, "c": 5.87, "beta": 103.99}, "sites": [["Cu", "2a", 0, 0, 0], ["Mn", "2d", 0, 0.5, 0.5], ["O", "4i", 0.0937, 0, 0.3197]], "relaxed_in": "r²SCAN+U (U = 1.7 eV on Mn)", "starting_structure": "a calculated one from the Materials Project"}, "notes_on_the_results": {"notes": ["Band gap: those U's give 0.83 eV (Quantum ESPRESSO, which checks it, gives 0.81 eV). In plain PBEsol, on the same structure, the gap is 0.42 eV.", "Moments in those shells, with the ground state's in atomic spheres after them: Mn 3d 3.58 (3.39) μB."]}, "run_times": {"this_calculation": ["Octopus, PBEsol ACBN0 self-consistent DFT+U ground state with a second run without U (8 atoms, 96 k-points, 20×30×36 real-space grid, spin-polarised): 36 min on 32 vCPUs (Intel Xeon)."]}}